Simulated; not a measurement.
{"formula": "C13H9ClN2O2", "space_group": "P2_1", "property": "Bader charges", "method": {"name": "r²SCAN+rVV10, with Bader's analysis of the density", "program": "our DFT code", "known_error": "In our tests on over 100 crystals, our DFT code's and VASP's mean charges of an element differed by 0.01 e in the median, and by about 0.3 e at most, in perchlorates, where our DFT code's match a calculation with all the electrons."}, "notes": ["Sites are numbered by element in the order of the structure's list, and are given only where an element's atoms differ by 0.05 e or more.", "A Bader charge is not an oxidation state: in a salt it's usually smaller, and in an alloy it also counts how the atoms share the space.", "Our own script averages the atoms' charges, and gives any maximum of the density on a bond between two like atoms of a non-metal or metalloid to those atoms.", "The remaining notes are on the crystal's structure and ground state.", "In a crystal of molecules, the gap in r²SCAN+rVV10 was typically 35 to 45% narrower than by G₀W₀ in our tests."], "structure": {"cell": {"a": 3.698, "b": 5.716, "c": 25.142, "beta": 93.63}, "sites": [["C", "2a", 0.0412, 0, 0.1242], ["C", "2a", 0.0957, 0.9296, 0.1773], ["C", "2a", 0.1421, 0.856, 0.0833], ["C", "2a", 0.0841, 0.6077, 0.6464], ["C", "2a", 0.0977, 0.6775, 0.6994], ["C", "2a", 0.2522, 0.7115, 0.1891], ["C", "2a", 0.2224, 0.6712, 0.553], ["C", "2a", 0.2202, 0.7524, 0.6074], ["C", "2a", 0.2981, 0.6407, 0.0961], ["C", "2a", 0.2386, 0.9, 0.7131], ["C", "2a", 0.3548, 0.5664, 0.1488], ["C", "2a", 0.366, 0.9741, 0.6222], ["C", "2a", 0.3702, 0.0459, 0.6755], ["H", "2a", -0.0284, 0.4382, 0.635], ["H", "2a", 0.0833, 0.6681, 0.8849], ["H", "2a", 0.0986, 0.9096, 0.0421], ["H", "2a", 0.1016, 0.4977, 0.5445], ["H", "2a", 0.2885, 0.6585, 0.2303], ["H", "2a", 0.2396, 0.9529, 0.7544], ["H", "2a", 0.4778, 0.3979, 0.158], ["H", "2a", 0.5163, 0.5469, 0.4485], ["H", "2a", 0.5172, 0.7159, 0.3137], ["O", "2a", 0.3546, 0.7841, 0.5171], ["O", "2a", 0.4996, 0.62, 0.4128], ["N", "2a", -0.0281, 0.5198, 0.7367], ["N", "2a", 0.0204, 0.5868, 0.7845], ["Cl", "2a", 0.425, 0.4586, 0.0453]], "relaxed_in": "r²SCAN+rVV10", "starting_structure": "a measured one from the Crystallography Open Database"}, "values": {"mean_charges_e": {"C": 0.18, "H": 0.15, "O": -1.2, "N": -0.53, "Cl": -0.25}, "charges_of_unlike_sites_e": {"C1": -0.02, "C2": 0.39, "C3": 0.02, "C4": -0.03, "C5": 0.41, "C6": -0.02, "C7": 0.96, "C8": -0.02, "C9": 0.03, "C10": -0.03, "C11": 0.01, "C12": 0.61, "C13": 0.0, "H1": 0.1, "H2": 0.08, "H3": 0.09, "H4": 0.09, "H5": 0.08, "H6": 0.1, "H7": 0.09, "H8": 0.65, "H9": 0.1}, "mean_basin_volumes_Å3": {"C": 9.6, "H": 5.4, "O": 17.5, "N": 13.6, "Cl": 29.5}}, "ground_state": {"method": "r²SCAN+rVV10", "program": "our DFT code", "energy_above_hull_meV_per_atom": 337, "magnetic_order": "none"}, "notes_on_the_results": {"notes": ["The remaining notes are on the crystal's structure and ground state.", "Its volume ends 7% smaller than in the measured structure from which it began. The calculation leaves out thermal and zero-point expansion."]}, "run_times": {"this_property": ["Our DFT code, r²SCAN+rVV10 single point with Bader charges (54 atoms, 80 k-points): 33 s on 16 vCPUs (Intel Xeon)."]}}